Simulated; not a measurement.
{"formula": "Na2LiCaCl5", "space_group": "Cmc2_1", "property": "effective masses", "method": {"name": "r²SCAN+rVV10 without spin–orbit coupling or phonons, as the bare bands' conductivity masses, averaged over each edge's carriers at 300 K", "program": "The DFT code and BoltzTraP2 26.3.1", "known_error": "In our tests against HSE06 with spin–orbit coupling, r²SCAN's mean masses were 8% off for the electrons of 12 semiconductors and 13% off for the holes of nine, which were mostly too light."}, "notes": ["A carrier's mass is the harmonic mean over directions.", "The distance to the next band is the least at one k-point, among the states within 0.1 eV of the edge.", "The remaining notes are on the crystal's structure and ground state.", "The gap of a halide in r²SCAN+rVV10 is typically 25 to 35% too narrow, by our tests."], "caution": "The crystal's structure or ground state is in some doubt; see the notes after the results.", "values": {"electron_mass_mₑ": 0.46, "electron_masses_by_direction_mₑ": {"along a": 0.44, "along b": 0.46, "along c": 0.47}, "electron_density_of_states_mass_mₑ": 0.45, "effective_density_of_conduction_states_at_300_K_per_cm3": 7.5e+18, "conduction_bottom_at": "Γ", "distance_to_the_next_conduction_band_eV": 0.19, "hole_mass_mₑ": 2.7, "hole_masses_by_direction_mₑ": {"along c": 1.7, "along a": 2.9, "along b": 5.7}, "hole_density_of_states_mass_mₑ": 2.5, "effective_density_of_valence_states_at_300_K_per_cm3": 1e+20, "valence_top_at": "Γ", "distance_to_the_next_valence_band_eV": 0.0}, "structure": {"cell": {"a": 3.946, "b": 16.55, "c": 12.736}, "sites": [["Na", "4a", 0, 0.0816, 0], ["Na", "4a", 0, 0.1242, 0.3297], ["Li", "4a", 0, 0.4468, 0.2268], ["Ca", "4a", 0, 0.2154, 0.6221], ["Cl", "4a", 0, 0.0534, 0.6284], ["Cl", "4a", 0, 0.2993, 0.267], ["Cl", "4a", 0, 0.2761, 0.9755], ["Cl", "4a", 0, 0.3746, 0.6542], ["Cl", "4a", 0, 0.4958, 0.8897]], "relaxed_in": "r²SCAN+rVV10", "starting_structure": "a calculated one from the Alexandria database"}, "ground_state": {"method": "r²SCAN+rVV10", "program": "dft", "energy_above_hull_meV_per_atom": 49, "magnetic_order": "none"}, "notes_on_the_results": {"notes": ["The remaining notes are on the crystal's structure and ground state.", "The crystal's relaxation moved far from the starting structure."]}, "run_times": {"this_property": ["r²SCAN+rVV10 single point with band energies, 5 runs (18 atoms, 24 k-points): from 16 s (bands at 34 k-points) to 57 s (bands at 320 k-points) on 16 vCPUs (Intel Xeon), summing to 2.6 min.", "BoltzTraP2, band interpolation and Boltzmann transport (18 atoms, 12 bands, 243 irreducible k-points): 6 s on 4 vCPUs (Intel Xeon).", "Together these used 42 vCPU-minutes."]}}